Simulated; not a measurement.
{"formula": "Ba4Zr3TiO12", "space_group": "I4mm", "property": "barrier to an ion's migration", "of": {"ion": "Ba", "charge": 2, "mechanism": "vacancy", "path": "the easiest"}, "method": {"name": "HSE06 in a supercell, on paths from nudged elastic bands in the learned potential PET-MAD", "program": "The DFT code, with UPET 0.3.1 and ASE 3.30 for the paths"}, "notes": ["The barrier is the least energy, above the lowest form of one isolated vacancy, at which the hops that were found join into an endless path. The energy to make the vacancy, its binding to other defects, and zero-point motion are left out.", "The supercell has 80 atoms and repeats every 11.7 Å, with the crystal's lattice held. The vacancy is made by removing Ba²⁺, against a uniform background charge, so no polaron goes with it. The lattice is r²SCAN's, and HSE06's own could give another barrier. The potential has no notion of charge, so its own energies may be those of another charge.", "The potential's own values and the size corrections come from structures that the learned potential PET-MAD relaxed and DFT didn't. The potential was trained on r²SCAN, and has no notion of charge.", "Each energy has its own size correction, for the strain between the defect and its periodic copies, which the potential finds in a cell of 320 atoms. By a sum over point charges, the charge's interaction with its copies makes the barrier too high by about 0.8 eV divided by the static permittivity, which wasn't calculated.", "HSE06 samples the supercell's whole zone with one special k-point.", "Fixed settings of the search for hops, unless a run says otherwise: BFGS relaxes the defect's forms to 0.015 eV/Å or for 150 steps, whichever comes first. A band starts with 5 to 9 images between its ends, and has springs of 1 eV/Å² and the improved tangent. FIRE moves it to 0.3 eV/Å or for 25 steps, and then, with its top image climbing and looser limits for the others, to 0.04 eV/Å or for 80 steps. A band that passes a resting place is split there. A top image that hasn't settled is then moved on its own, by BFGS. A hop is given up if its ends relax to other places, if over 0.12 eV/Å is left on its top image, or if an atom jumps over 2.2 Å between images. In a larger cell BFGS relaxes each form and saddle to 0.01 eV/Å or for 110 steps, with a saddle kept from moving along its band. Any band still running 120 minutes into the search is stopped, and so is any relaxation at 180 minutes.", "Fixed settings of DFT's correction of a hop: it takes up to 10 quasi-Newton steps, which start from the potential's force constants and move no atom over 0.2 Å. They end once the next is predicted to change the energy by under 0.02 eV, or 0.06 after the last that is allowed, and that change is added. A saddle whose first forces reach 0.15 eV/Å (rms) is also tested by a step off it, if any step is left. HSE06 takes its own such steps after the semilocal functional's, from that one's geometry and force constants wherever it has settled the cell.", "The remaining notes are on the crystal's structure and ground state.", "In a wide-gap oxide of Ti, V, Nb, Ta, Mo or W, the gap in r²SCAN is typically 0 to 15% below the measured edge of absorption, by our tests."], "caution": "Some of these results are doubtful; see the notes after them.", "values": {"barrier_eV": 3.67, "path_crosses_the_crystal": "in the ab plane", "hops_calculated_in_DFT": [{"between": "two Ba sites", "length_Å": 4.14, "direction": "along a", "saddle_above_the_lowest_form_eV": 3.64}, {"between": "two Ba sites", "length_Å": 4.16, "direction": "along a", "saddle_above_the_lowest_form_eV": 3.67}, {"between": "two Ba sites", "length_Å": 4.16, "direction": "along c", "saddle_above_the_lowest_form_eV": 3.68}], "neighbours_of_the_moving_ion": {"at_the_limiting_saddle": "4 O at 2.35 to 2.54 Å and 1 Ti at 2.99 Å", "nearest_other_atom_there": "O at 3.12 Å", "nearest_O_there_had_they_not_moved": "1.80 to 2.38 Å", "nearest_O_when_it_is_on_its_lattice_site": "12 at 2.91 to 2.97 Å"}, "size_correction_in_the_barrier_eV": -0.26, "by_the_learned_potential_alone": {"barrier_eV": 3.91, "energies_along_the_limiting_hop_without_size_correction_eV": [0.0, 0.32, 1.59, 3.28, 4.17, 3.23, 1.47, 0.25, 0.0], "limiting_hop_bows_by_Å": 0.4}}, "structure": {"cell": {"a": 8.302, "c": 8.323}, "sites": [["Ba", "8c", 0.2495, 0.2495, 0], ["Zr", "2a", 0, 0, 0.2465], ["Zr", "4b", 0, 0.5, 0.2521], ["Ti", "2a", 0, 0, 0.7446], ["O", "2a", 0, 0, -0.0012], ["O", "2a", 0, 0, 0.5141], ["O", "4b", 0, 0.5, 0.0032], ["O", "8d", 0.2421, 0, 0.7533], ["O", "8d", 0.25, 0, 0.2558]], "relaxed_in": "r²SCAN", "starting_structure": "an ordered model of a disordered alloy, made by putting other elements into a structure from the Materials Project or the Crystallography Open Database and relaxing it with the learned potential PET-OMat"}, "ground_state": {"method": "r²SCAN", "program": "dft", "energy_above_hull_meV_per_atom": 10, "magnetic_order": "none"}, "notes_on_the_results": {"notes": ["For comparison, r²SCAN by the DFT code puts the limiting saddle 3.99 eV above the same form of the vacancy, with the same correction for the cell's size, where HSE06 has 3.67.", "On the vacancy as r²SCAN had relaxed it, HSE06 found forces of 0.05 eV/Å (rms), so small that the gain from relaxing was only estimated. On the saddle as r²SCAN had relaxed it, HSE06 found forces of 0.09 eV/Å (rms), and took 1 step, which moved atoms by up to 0.04 Å.", "HSE06's barrier was sought only for the easiest path. In the semilocal functional, the easiest path takes 3.99 eV, and joining hops into one network in all three directions takes 4.00 eV, by a calculation that rests partly on structures which only the potential relaxed.", "The potential's own barrier is rough, as any over 3 eV is, since a potential learns few cells that are so squeezed.", "In the supercell the potential has 4.17 eV for the saddle that limits its own easiest path, and on the same structures, with no atom moved, a second potential, PET-OMat, has 4.18 eV.", "The search follows a limited number of forms and hops, and can miss a lower path. Of 8 candidate hops, 3 were followed to a saddle."]}, "run_times": {"this_property": ["HSE06 single point, 8 runs: from 18 s (20 atoms, 16 k-points) to 58 s (79 atoms, 1 k-point, charged cell) on 16 vCPUs (AMD EPYC), summing to 5.9 min.", "r²SCAN single point, 10 runs: from 10 s (20 atoms, 16 k-points) to 33 s (79 atoms, 1 k-point, charged cell) on 4 vCPUs (AMD EPYC), summing to 4.4 min.", "The learned potential PET-MAD, relaxations and nudged elastic bands for a vacancy's hops (79 atoms, at least 3 paths, minima and saddles relaxed again with 319 atoms): 5.8 min on 16 vCPUs (Intel Xeon).", "The learned potential PET-MAD, finite-difference Hessian to precondition DFT's steps, 4 runs (79 atoms): 79 to 98 s each on 4 vCPUs, summing to 6.0 min.", "Together these used 3.8 vCPU-hours."]}}